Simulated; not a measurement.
{"formula": "K3La(PO4)2", "space_group": "P2_1/m", "property": "band gap under pressure", "method": {"name": "r²SCAN, from cells of slightly less and more volume with the shape and atoms relaxed, at 0 K", "program": "dft", "known_error": "In our tests of r²SCAN on nine mostly stiff crystals without moments, the gap's dE/d ln V was on average 1.0 eV from the measured one and its dE/dP 7 meV per GPa, though a soft crystal's error per GPa can be many times that."}, "notes": ["The remaining notes are on the crystal's structure and ground state.", "The gap in r²SCAN is typically 20 to 30% too narrow, by our tests."], "structure": {"cell": {"a": 7.483, "b": 5.66, "c": 9.66, "beta": 90.86}, "sites": [["K", "2e", 0.0095, 0.25, 0.1898], ["K", "2e", 0.3003, 0.25, 0.9165], ["K", "2e", 0.8614, 0.25, 0.5956], ["La", "2e", 0.5081, 0.25, 0.2931], ["P", "2e", 0.2971, 0.25, 0.5749], ["P", "2e", 0.7394, 0.25, 0.9153], ["O", "2e", 0.2149, 0.25, 0.4268], ["O", "2e", 0.5027, 0.25, 0.5609], ["O", "2e", 0.6827, 0.25, 0.0689], ["O", "2e", 0.9419, 0.25, 0.9013], ["O", "4f", 0.2376, 0.0268, 0.6536], ["O", "4f", 0.3403, 0.5275, 0.1566]], "relaxed_in": "r²SCAN", "starting_structure": "a calculated one from the Materials Project"}, "values": {"gap_slope_with_pressure_meV_per_GPa": 54.5, "gap_slope_with_log_volume_eV": -2.98, "least_direct_gap_slope_with_log_volume_eV": -3.08, "hydrostatic_bulk_modulus_GPa": 54.7}, "ground_state": {"method": "r²SCAN", "program": "dft", "energy_above_hull_meV_per_atom": 0, "band_gap_eV": 5.29, "magnetic_order": "none"}, "notes_on_the_results": {"notes": ["With 2% less and more volume (steps of 0.02 in ln V), and the shape and atoms relaxed, the pressure changes by +1.16 and −1.02 GPa, which is a bulk modulus of 54.7 GPa. Each 1% of volume changes a by 0.42%, b by 0.37% and c by 0.21%, and the angles too.", "The r²SCAN gap changes by +61 meV when squeezed and by −58 meV when stretched, so dE/d ln V is −2.98 eV and dE/dP is 54.5 meV per GPa.", "The least direct gap changes by +64 meV when squeezed and by −60 meV when stretched, so its dE/d ln V is −3.08 eV and its dE/dP is 56.4 meV per GPa."]}, "run_times": {"this_property": ["r²SCAN relaxation in a fixed cell, 9 runs (28 atoms, 90 k-points): from 17 s (3 steps) to 37 s (6 steps) on 16 vCPUs (AMD EPYC), summing to 3.7 min.", "r²SCAN single point with band energies, 3 runs (28 atoms, 24 k-points, bands at 35 k-points): 10 to 13 s each on 16 vCPUs (AMD EPYC), summing to 36 s.", "Together these used 69 vCPU-minutes."]}}